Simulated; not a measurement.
{"formula": "Zn2GeSe4", "space_group": "I-42m", "property": "orbital make-up of the electronic states", "method": {"name": "r²SCAN, with Löwdin's projections of the states", "program": "our DFT code", "known_error": "In our tests on 61 crystals, our DFT code and VASP agreed within 0.05 eV on a centre and 1 point on a share nine times in ten, but another choice of orbitals often changes a share by 10 to 60% of itself, and typically moves a centre by 0.1 eV, or by 0.3 for an early metal's d and 0.7 for a metal's p."}, "notes": ["Our DFT code projects the states on free atoms' orbitals, made orthogonal by Löwdin's method, and our own script averages over energy, so counts and shares are approximate.", "A shell's centre is the mean energy of the middle 80% of its filled states, over all its element's atoms, and its marks are the means around their 10% and 90% points. Its count includes its share of the bonds, so a formally empty shell has one too.", "In our tests against measurement (in arXiv:1505.05245 and arXiv:2007.11150), r²SCAN put the d states of Zn and Cd 1.6 to 3.2 eV too high.", "Energies are from the valence-band top, and states are counted down to −17 eV. A shell may have gaps between its marks, so its centre is a mean and needn't be a level. Weight in a distant band can pull a mark far out, and the centre too.", "The shares of the highest filled and the lowest empty state are means over any states that are degenerate with them. Those within 0.3 eV can differ, since a flatter band nearby can outweigh that state.", "The rest of the states lies in shells that aren't named, such as most elements' outer s, or in no orbital, as between the atoms. At the lowest empty state it is so large that the named shells are a poor description. Most metals' empty p shells aren't projected on, so their neighbours' counts and shares take in part of that weight.", "These states are calculated without spin–orbit coupling, which would split Se 4p.", "The remaining notes are on the crystal's structure and ground state.", "The gap in r²SCAN is typically 20 to 30% too narrow, by our tests."], "values": {"filled_shells": {"Zn 3d": {"electrons_per_atom": 10.0, "centre_eV": -6.34, "lower_mark_eV": -6.5, "upper_mark_eV": -5.9}, "Ge 4s": {"electrons_per_atom": 1.3, "centre_eV": -9.54, "lower_mark_eV": -13.9, "upper_mark_eV": -6.5}, "Ge 4p": {"electrons_per_atom": 2.3, "centre_eV": null, "lower_mark_eV": null, "upper_mark_eV": -2.2}, "Se 4p": {"electrons_per_atom": 4.8, "centre_eV": -2.28, "lower_mark_eV": -5.5, "upper_mark_eV": -0.5}}, "shares_within_0.3_eV_of_the_valence_band_top_percent": {"Se 4p": 94, "Zn 3d": 3, "the rest": 3}, "shares_within_0.3_eV_of_the_conduction_band_bottom_percent": {"Se 4p": 58, "Ge 4s": 30, "Ge 4p": 1, "Zn 3d": 1, "the rest": 11}, "shares_of_the_highest_filled_state_percent": {"Se 4p": 92, "Zn 3d": 3, "Ge 4p": 2, "the rest": 4}, "shares_of_the_lowest_empty_state_percent": {"Se 4p": 38, "Ge 4s": 21, "the rest": 40}}, "structure": {"cell": {"a": 5.699, "c": 10.571}, "sites": [["Zn", "4d", 0, 0.5, 0.25], ["Ge", "2a", 0, 0, 0], ["Se", "8i", 0.2484, 0.2484, 0.3833]], "relaxed_in": "r²SCAN", "starting_structure": "a calculated one from the Materials Project"}, "ground_state": {"method": "r²SCAN", "program": "our DFT code", "energy_above_hull_meV_per_atom": 10, "magnetic_order": "none"}, "notes_on_the_results": {"notes": ["Part of Ge 4p lies far down, among the s bands, which pull its lower mark down to −12.8 eV, and can pull its centre too, which comes out at −5.50 eV, so neither is given as a value."]}, "run_times": {"this_property": ["Our DFT code, r²SCAN single point with density of states (7 atoms, 5×5×5 k-mesh, 11×11×11 k-mesh for the density of states): 20 s on 16 vCPUs (AMD EPYC)."]}}